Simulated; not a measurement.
{"formula": "Ti2O3", "space_group": "P-1", "property": "vacancy", "of": {"defect": "O vacancy", "charge": 0}, "method": {"name": "r²SCAN+U (U = 1.4 eV on Ti) supercell, relaxed in a fixed cell", "program": "dft"}, "notes": ["Only the neutral defect was calculated, though in a crystal with a gap a charged one may cost less.", "An element's sites are numbered in the order in which the structure lists them.", "The remaining notes are on the crystal's structure and ground state.", "A real form can lie above another if it is made at high pressure or temperature. DFT can also misrank two forms, as r²SCAN puts rutile above anatase, and hcp Co above bcc.", "r²SCAN+U can choose the wrong magnetic order, or give one to a crystal that really has none.", "A U can give moments to a compound with one d electron that really has none, as it does the metal SrVO₃, and VO₂, whose ions really pair.", "With a U, an order of the d orbitals can distort a crystal far more than it really does."], "caution": "The crystal's structure or ground state is in some doubt; see the notes after the results.", "structure": {"cell": {"a": 5.15, "b": 5.218, "c": 5.5, "alpha": 118.08, "beta": 90.31, "gamma": 119.2}, "sites": [["Ti", "2i", 0.1432, 0.2901, 0.4471], ["Ti", "2i", 0.3527, 0.7088, 0.056], ["O", "2i", 0.0566, 0.7962, 0.2407], ["O", "2i", 0.2419, 0.8115, 0.7491], ["O", "2i", 0.4601, 0.5027, 0.2542]], "relaxed_in": "r²SCAN+U (U = 1.4 eV on Ti)", "starting_structure": "a measured one from the Crystallography Open Database"}, "values": {"formation_energy_with_its_atom_put_in_its_element_eV": null, "element_as": null, "change_of_net_moment_muB": null}, "ground_state": {"method": "r²SCAN+U", "program": "dft", "energy_above_hull_meV_per_atom": 11, "magnetic_order": "antiferromagnetic", "kind_of_order_is_decided_in_this_method": false}, "notes_on_the_results": {"notes": ["Its energy isn't settled. The crystal itself has a lower form, into which the defect lets it relax. With the atom put back, the supercell of 80 atoms relaxes to 5 meV per atom under the crystal, or 0.40 eV in all. There O has moved furthest, by 0.13 Å, and to within 0.1 Å the space group is P-1. It changes how the orbitals are filled over 5.0 Å away, so the supercell has left the crystal's state. In a supercell of 80 atoms that repeats every 10.3 Å, the calculation gave 6.37 eV for the vacancy on O3, against O₂'s fitted energy. The vacancy is set against the supercell relaxed without it, which lies 0.40 eV under the undistorted crystal. A lone vacancy's energy in this crystal may be very different, so nothing here counts as a value. A learned potential (PET-OMat) gave DFT its first guess.", "The remaining notes are on the crystal's structure and ground state.", "The crystal's structure is within 0.1 Å of space group C2/c.", "The crystal's relaxation began in space group R-3c with 10 atoms in the primitive cell, and didn't keep that symmetry.", "The crystal lies 11 meV per atom above another structure of this formula, one from OQMD in space group Immm.", "The magnetic order is undecided, since a last start reached a state below the one that is given, and no other orders were tried there.", "Relaxed from the opposed order's symmetrised structure and larger moments, the crystal reaches a state with parallel spins that lies 0.8 meV per Ti below the state that is given, with a gap of about 0.7 eV. So it would distort, and the values are the undistorted crystal's."]}, "run_times": {"this_property": ["The learned potential PET-OMat, relaxations of a supercell with a vacancy (79 atoms, 3 defect positions): 60 s on 16 vCPUs (AMD EPYC).", "r²SCAN+U relaxation in a fixed cell, 6 runs (12 k-points, spin-polarised): from 31 min (79 atoms, 12 steps) to 3.0 h (79 atoms, 32 steps) on 16 vCPUs (AMD EPYC), summing to 6.5 h.", "r²SCAN+U relaxation in a fixed cell, 2 runs (79 atoms, 12 k-points, spin-polarised): 3.1 h (28 steps) and 3.4 h (38 steps) on 32 vCPUs (AMD EPYC).", "r²SCAN+U single point, 7 runs (spin-polarised): from 31 s (20 atoms, 48 k-points) to 43 min (79 atoms, 48 k-points) on 16 vCPUs (AMD EPYC), summing to 3.0 h.", "r²SCAN+U relaxation in a fixed cell, with its SCF unconverged, 4 runs (79 atoms, 12 k-points, spin-polarised): from 13 min to 42 min (3 steps) on 16 vCPUs (AMD EPYC), summing to 84 min.", "Together these used 383 vCPU-hours.", "Its runs, timed or not, include those on the perfect crystal, but not any shared ones behind its element's energy."]}}